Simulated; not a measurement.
{"formula": "BeSO4", "space_group": "I-4", "property": "relaxed structure and formation energy", "method": {"name": "r²SCAN", "program": "dft", "known_error": "On oxides and halides in our tests, it missed measured formation enthalpies by 0.07 eV per atom and volumes by 1% on average. Its competing phases and elements may have used one too. Put on one zero, their energies agreed within 0.13 meV per atom in nine of ten, but about one magnetic run in fifty ended in another state."}, "notes": ["A learned potential took the relaxation's first steps, and DFT finished it. No distortion of lower symmetry was looked for, except any that an order of spins or orbitals brings, so the crystal may be unstable against one.", "The hull is built from a list of measured and predicted phases of these elements, in the same method. Most of those were relaxed by a learned potential and then loosely by DFT, which in a few left the potential's cell as it was.", "The formation energy is relative to hcp Be, orthorhombic S₈ and O₂ molecules.", "The gap in r²SCAN is typically 20 to 30% too narrow, by our tests."], "values": {"formation_energy_eV_per_atom": -1.979, "energy_above_hull_meV_per_atom": 0, "cohesive_energy_eV_per_atom": 5.0, "band_gap_eV": 7.89, "gap_is_direct": false, "least_direct_gap_eV": 8.08, "density_g_per_cm3": 2.5, "volume_Å3_per_atom": 11.63, "magnetic_order": "none", "dimensions_of_bonding": 3, "is_polar": false, "nearest_neighbours_Å": {"S–O": 1.47, "Be–O": 1.62}, "neighbours": {"Be": "4 O at 1.62 Å [BeO₄ tetrahedron]", "S": "4 O at 1.47 Å", "O": "1 S at 1.47 Å and 1 Be at 1.62 Å"}, "lowest_mixture_of_other_formulas": [{"formula": "BeS2O7", "space_group": "P-1", "share_of_atoms": 0.833, "formation_energy_eV_per_atom": -1.557, "structure_is_by_analogy": true}, {"formula": "BeO", "space_group": "P6_3mc", "share_of_atoms": 0.167, "formation_energy_eV_per_atom": -2.978, "structure_is_from": "the Materials Project"}], "energy_above_that_mixture_meV_per_atom": -185}, "measured": ["Measured at an unlisted temperature: a = 4.490 Å and c = 6.900 Å (Tschermaks Mineralogische und Petrographische Mitteilungen 5, 227, 1955; COD 1528540). The relaxed volume is 0.4% larger. In the measured cell, the relaxed fractional coordinates put every atom within 0.08 Å of its measured place. One Be atom's 4 nearest O in the measured crystal lie at a mean of 1.56 Å, and in the relaxed one the same atoms lie at a mean of 1.62 Å. Either the calculation or the measurement may be at fault, since published coordinates are often much less sure than the cell.", "The measured enthalpy of formation is −2.074 eV per atom, at 298 K, from a thermochemical table, taken here to be of the form with space group I-4 (assessed in the NIST-JANAF Thermochemical Tables).", "The measured heat capacity is 14.28 J/(K·mol of atoms), at 298 K, from a thermochemical table (quoted by the CRC Handbook of Chemistry and Physics, 2000).", "The measured standard entropy is 12.98 J/(K·mol of atoms), at 298 K, from a thermochemical table (quoted by the CRC Handbook of Chemistry and Physics, 2000).", "A measured enthalpy of formation is usually for about 298 K, and from the elements in their standard states. It includes zero-point motion and the heat that the compound and its elements take up from 0 K, which a calculated formation energy leaves out.", "Measured: density 2.443 g/cm³ (tetragonal, 298 K).", "Measured: density 2.5 g/cm³ (tetragonal, 298 K).", "Measured: formation enthalpy -1205.2 kJ/mol (alpha).", "Measured: formation enthalpy -288.05 kcal/mol (α, 298 K).", "Measured: formation enthalpy -2.03 eV/atom (298 K).", "Measured: volume 11.59 Å³/atom (diffraction)."], "structure": {"cell": {"a": 4.494, "c": 6.913}, "sites": [["Be", "2a", 0, 0, 0], ["S", "2c", 0, 0.5, 0.25], ["O", "8g", 0.1371, 0.2665, 0.13]], "relaxed_in": "r²SCAN", "before_relaxation": {"source": "a measured one from the Crystallography Open Database", "space_group": "I-4", "cell": {"a": 4.49, "c": 6.9}, "sites": [["Be", "2a", 0, 0, 0], ["S", "2c", 0, 0.5, 0.25], ["O", "8g", 0.128, 0.266, 0.12]]}}, "notes_on_the_results": {"notes": ["Through its 4 O, Be shares corners with 4 S. Through its 4 O, S shares corners with 4 Be.", "Learned potentials relaxed some other structures of this formula and put them higher, and DFT didn't calculate them. The nearest are in space groups Pnma and Cmcm, and are estimated to lie about 195 and 195 meV per atom higher.", "The relaxed crystal is itself among the listed phases, one from the Materials Project, and the Materials Project or the COD lists a sample in its space group.", "No moments survive from a start with parallel spins.", "The band gap is indirect, from the zone-boundary point k = (0.5, 0, 0.5) to Γ. The least direct gap lies at Γ. Here k is in the reciprocal axes of the conventional cell."]}, "run_times": {"relaxation_and_ground_state": ["r²SCAN single point, 2 runs (6 atoms): 6 s (5×5×5 k-mesh, spin-polarised) and 7 s (576 k-points) on 4 vCPUs (AMD EPYC).", "r²SCAN relaxation (6 atoms, 5×5×5 k-mesh, 6 steps): 8 s on 4 vCPUs (AMD EPYC).", "r²SCAN single point with band energies, 2 runs (6 atoms, 5×5×5 k-mesh): 5 s (bands at 25 k-points) and 7 s (bands at 128 k-points) on 4 vCPUs (AMD EPYC).", "Together these used 2.2 vCPU-minutes."]}}